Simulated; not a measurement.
{"formula": "Bi14Mo5O36", "space_group": "C2", "property": "point defect", "of": {"defect": "Cl on O's site", "site": ["O", "4c", 0.195, 0.7467, 0.9577]}, "method": {"name": "r²SCAN supercell at one k-point, searched from several starting structures in PBEsol, corrected for its size, and set against HSE06's band edges", "program": "VASP 6.6.1, with our DFT code for the band edges and the permittivity, and pydefect 0.10.1 for the correction", "known_error": "Twenty donors' levels were 0.15 eV from measured ones on average, but the seven deeper than 0.1 eV were 0.4 off and the worst 1.4; formation energies were 0.5 eV off for Schottky and Frenkel pairs, nearly all in halides, and a like calculation of neutral oxygen vacancies was 0.8 eV off."}, "notes": ["Charges from +1 to −3 were calculated, in a supercell of 110 atoms whose images lie 10.4 Å apart. There, at one mean-value k-point, away from Γ, VASP relaxed 19 defect structures with PBEsol, and then, with r²SCAN, the best at each charge that the defect held. A relaxation stops, often at its first step in the second functional, once it is predicted to gain under 4 meV more in the first or 8 meV in the second, and that gain is counted. One that runs out of steps may have up to 50 meV left. The size correction (after Kumagai and Oba) uses a static permittivity of 28 to 43 by axis. Of three sites it is on the one that is lowest at a charge of +1, by 0.06 and 0.24 eV in PBEsol. Its other charges were started only there, and on another site its levels may differ. Of the 19 sites that O has, only three were calculated.", "The band edges are HSE06's, by our DFT code, 3.6 eV apart. Aligned by the mean electrostatic potential, HSE06's valence-band top lies 0.49 eV below r²SCAN's, and its conduction-band bottom 0.30 eV above r²SCAN's, whose gap is 2.84 eV with the supercell's settings. These values leave out spin–orbit coupling, which narrows the ground state's gap by 0.10 eV. Unless it is said below, a deep level stays put while those edges move, so its depth changes by that edge's shift.", "Only the nearest neighbours are listed, so longer bonds may be left out."], "caution": "Some of these results are doubtful; see the notes after them.", "structure": {"cell": {"a": 34.482, "b": 5.665, "c": 8.664, "beta": 99.48}, "sites": [["Bi", "4c", 0.0263, 0, 0.327], ["Bi", "4c", 0.0518, 0.5, 0.6067], ["Bi", "4c", 0.1049, 0.4772, 0.2676], ["Bi", "4c", 0.1301, 0.9735, 0.557], ["Bi", "4c", 0.1805, 0.0077, 0.2252], ["Bi", "4c", 0.2101, 0.5616, 0.5322], ["Bi", "4c", 0.2414, 0.0032, 0.8111], ["Mo", "2a", 0, 0.4906, 0], ["Mo", "4c", 0.0813, 0.9862, 0.94], ["Mo", "4c", 0.1611, 0.5157, 0.9007], ["O", "2b", 0, 0.2136, 0.5], ["O", "2b", 0, 0.7106, 0.5], ["O", "4c", 0.0137, 0.3199, 0.8451], ["O", "4c", 0.0393, 0.6707, 0.0896], ["O", "4c", 0.0451, 0.8552, 0.7942], ["O", "4c", 0.0683, 0.1389, 0.1049], ["O", "4c", 0.0733, 0.2666, 0.4287], ["O", "4c", 0.0764, 0.7555, 0.4466], ["O", "4c", 0.1052, 0.1895, 0.8351], ["O", "4c", 0.1181, 0.7768, 0.0165], ["O", "4c", 0.1282, 0.6139, 0.7291], ["O", "4c", 0.1497, 0.2128, 0.3777], ["O", "4c", 0.1525, 0.7272, 0.3924], ["O", "4c", 0.1559, 0.3711, 0.0839], ["O", "4c", 0.1918, 0.3157, 0.819], ["O", "4c", 0.195, 0.7467, 0.9577], ["O", "4c", 0.198, 0.9095, 0.6251], ["O", "4c", 0.2317, 0.7313, 0.3422], ["O", "4c", 0.2329, 0.2142, 0.3064]], "relaxed_in": "r²SCAN", "starting_structure": "a calculated one from the Materials Project"}, "values": {"stable_charges": null, "transition_levels": null, "formation_energy_with_fermi_level_at_valence_band_top_eV": null, "formation_energy_with_fermi_level_in_mid_gap_eV": null}, "ground_state": {"method": "r²SCAN", "program": "our DFT code", "energy_above_hull_meV_per_atom": 1, "magnetic_order": "none"}, "notes_on_the_results": {"notes": ["The defect's levels aren't settled, since at a charge of −3 the whole cell rearranged. Started from the same rearrangement, the perfect supercell gains nothing that matters in PBEsol, so the rearrangement is the defect's own, and reaches too far for this cell.", "The study goes on without counting those runs of the defect, so none of the numbers below is settled. As the Fermi level rises through the gap, the defect's charge goes from +1 to 0, then −2. (+1/0) lies 2.29 eV above the valence-band top and 1.35 eV below the conduction-band bottom: its electron traps itself on a single Mo (one with 1 Cl and 5 O neighbours). That comes from the closed shell's own orbital, counted from the band edge, which avoids the self-interaction that spreads such a carrier. This level moves with that edge, so HSE06's shift is no part of its depth. (0/−2) isn't settled: it comes out 3.12 eV above the valence-band top and 0.52 eV below the conduction-band bottom, but would move towards the trapped electron's level by as much as that one is too deep, divided by its change of charge. The crossing (+1/−2) doesn't depend on that, and lies 2.84 eV above the valence-band top. A missing state could only deepen the donor level.", "At a charge of +1, it has 1 Mo at 2.60 Å, 3 Bi at 2.78 to 3.14 Å and 5 O at 2.97 to 3.12 Å, where O had 1 Mo at 1.77 Å, 3 Bi at 2.64 to 3.05 Å and 5 O at 2.72 to 3.04 Å, and one Mo atom has moved 0.9 Å away from the defect's site. At a charge of −2, with one unpaired electron and 82% of the atoms' spin on three Mo, it has 1 Mo at 2.51 Å, 2 Bi at 2.74 to 2.96 Å and 3 O at 2.88 to 3.04 Å, where O had 1 Mo at 1.77 Å, 2 Bi at 2.64 to 2.86 Å and 3 O at 2.72 to 3.04 Å. At a charge of 0 the defect has the trapped electron. 63% of its orbital is on one Mo, with 15% on one O and 7% on another Mo nearby. The first Mo's 5 bonds to O, of 1.75 to 2.26 Å, lengthen by between 0.00 and 0.16 Å, and its bond to Cl, of 2.60 Å, shortens by 0.11 Å.", "Formation energy, not settled: 1.23 eV with the Fermi level in mid-gap (−0.59 eV at the valence-band top and 0.66 eV at the conduction-band bottom), under the conditions of growth that favour the defect most, with chemical potentials, counted from the elements at 0 K, of −2.13 eV for Cl and −2.18 eV for O, in equilibrium with elemental Bi, solid Bi₂MoO₆ from the Materials Project and solid Bi₂₄O₃₁Cl₁₀ from the Materials Project. Where the energy is below zero, the defect would form until it had moved the Fermi level. These energies put the crystal 1 meV per atom above its competing phases of other formulas, which is within the functional's error, so it is taken as level with them, which narrows the chemical potentials' range or fixes them.", "At a charge of 0 the defect can capture a hole from the valence-band top, which frees 2.29 eV. Its luminescence isn't settled, since its levels aren't, so these numbers are only for information. The atoms then move, by 3.9 amu^½ Å in mass-weighted distance, and give 0.71 eV to phonons, so the emission peaks at 1.58 eV. Of that relaxation, 0.22 eV is the correction for the cell's size, mostly for the ions' polarisation beyond it. The motion and its forces are only those within the cell. By the forces that set off that motion, the phonons' mean energy is 76 meV, and so the Huang–Rhys factor is 9.3. That makes the band 0.55 eV wide at half its height in the cold, and 0.58 eV at 300 K. The two states' parabolas cross 0.88 eV up, which is the classical barrier to capture without light. Any error in HSE06's gap passes into these energies.", "At a charge of −3 at least one starting structure didn't settle, or rearranged the whole cell, and is left out.", "These further numbers aren't settled. A state at a charge of −3 isn't counted, since the whole cell rearranged. If it is counted, then by r²SCAN's own states, at +1, 0, −1, −2 and −3, without the trapped one, (−2/−3) lies 0.39 eV below the conduction-band bottom.", "The remaining notes are on the crystal's structure and ground state.", "Without spin–orbit coupling, a wide gap in r²SCAN of an oxide of Bi is typically within about 10% of the measured edge of absorption."]}, "run_times": {"this_property": ["Our DFT code, r²SCAN single point (55 atoms, 60 k-points): 52 s on 16 vCPUs (AMD EPYC).", "Our DFT code, HSE06 single point with band energies (55 atoms, 15 k-points, bands at 6 k-points): 11 min on 32 vCPUs (AMD EPYC).", "Our DFT code, r²SCAN single point with band energies (55 atoms, 25 k-points, bands at 4 k-points): 28 s on 16 vCPUs (AMD EPYC).", "Our DFT code, r²SCAN DFPT Γ-point phonons, permittivity and Born charges with their ground state (55 atoms, 25 k-points, further k-points of its own for the field's response): 16 min on 16 vCPUs (AMD EPYC).", "pydefect, finite-size charge corrections, 30 runs: 2 to 4 s each on 4 vCPUs (AMD EPYC), summing to 92 s.", "Its runs, timed or not, include those on the perfect crystal, and any on an element, but not those behind its hull of competing phases."]}}